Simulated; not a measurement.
{"formula": "Sc4Mg3Hf", "space_group": "P4/mmm", "property": "surface energy and work function", "of": {"face": "(0 0 1)", "terminations": ["Sc, with Hf at 2.15 Å beneath it as cut", "Mg, with Sc at 2.20 Å, Mg at 4.42 Å and Sc at 6.63 Å beneath it as cut"]}, "method": {"name": "r²SCAN on a slab", "program": "dft", "known_error": "In our r²SCAN tests, work functions were 0.2 eV too low on average and up to 0.7 (37 faces of 16 crystals), and five elements' mean surface energies within 21% of measurement; compounds' are untested."}, "notes": ["The surface stress is rough: in our test on one face of a metal, it went from 0.8 to 1.9 N/m with the mesh and the thickness.", "The cut breaks 37.8 Sc–Mg (3.24 Å) bonds per nm², for the two new faces together.", "The slab's two sides differ, so its energy and stress are their means, and any pair of numbers is in the order of the terminations.", "The slab is bare and stoichiometric. A learned potential (PET-OMat) chose its cut and starting positions, from which r²SCAN relaxed it, with its middle held. A reconstruction may have been missed, and no other thickness was tried.", "The values leave out spin–orbit coupling."], "structure": {"cell": {"a": 3.251, "c": 17.72}, "sites": [["Sc", "2g", 0, 0, 0.1251], ["Sc", "2g", 0, 0, 0.3784], ["Mg", "1c", 0.5, 0.5, 0], ["Mg", "2h", 0.5, 0.5, 0.2493], ["Hf", "1d", 0.5, 0.5, 0.5]], "relaxed_in": "r²SCAN", "starting_structure": "a calculated one from the Alexandria database", "slab": {"atoms": 8, "thickness_A": 17.7, "surface_cell": {"a": 3.25, "b": 3.25, "gamma": 90.0}}}, "values": {"mean_surface_energy_J_per_m2": 0.99, "work_function_eV": [2.86, 3.18], "mean_tensile_surface_stress_averaged_over_directions_N_per_m": 0.5, "outer_atoms_move_out_from_slab_middle_A": [{"Sc": -0.08}, {"Mg": -0.07}]}, "ground_state": {"method": "r²SCAN", "program": "dft", "energy_above_hull_meV_per_atom": 17, "magnetic_order": "none"}, "run_times": {"this_property": ["The learned potential PET-OMat, first guess at the structure, which DFT may not use (8 atoms): 10 s on 4 vCPUs (AMD EPYC).", "The learned potential PET-OMat, screening and relaxations of candidate slabs, 3 runs (at most 112 atoms): from 39 s (1 face) to 4.8 min (15 faces) on 16 vCPUs, summing to 6.3 min.", "r²SCAN relaxation in a fixed cell, 5 runs (cell with vacuum): from 17 s (8 atoms, 144 k-points, 3 steps) to 2.6 min (32 atoms, 36 k-points, 4 steps) on 16 vCPUs, summing to 7.7 min.", "r²SCAN single point, 2 runs (8 atoms): 38 s (1,156 k-points) and 41 s (289 k-points, cell with vacuum) on 4 vCPUs (Intel Xeon).", "r²SCAN single point, 6 runs: from 25 s (8 atoms, 1,360 k-points) to 2.2 min (32 atoms, 68 k-points, cell with vacuum) on 16 vCPUs (Intel Xeon), summing to 9.2 min.", "Together these used 6.3 vCPU-hours.", "These runs were for 5 cuts of its faces together."]}}